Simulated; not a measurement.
{"material": "amorphous Nb₀.₈Ge₀.₂O₂.₄ on 4H-SiC", "family": "amorphous insulators on GaN and silicon carbide", "design": {"channel": "4H-SiC", "host": "Nb", "guest": "Ge", "share": 0.2, "nitrogen": 0}, "what": "one periodic stack of amorphous Nb₀.₈Ge₀.₂O₂.₄ and 4H-SiC(0001), with two interfaces", "formula": "Nb24C120Ge6H24O84Si120", "method": "Quenched from the melt with the learned potential PET-MAD, and partly relaxed in r²SCAN with the channel's inner planes held. The barriers use this stack's line-up, HSE06 edges for the channel, and dielectric-dependent PBE0 edges for the vibrating glass. The channel is two mirrored halves, whose backs are capped with hydrogen and face each other across a gap.", "check_against_measurements": {"summary": "Barriers for holes were compared with 18 photoemission values from three groups, mostly of simple oxides on GaN. A change of insulator within one group's values was 0.63 eV off, against 1.03 eV for predicting no change, but among the metal oxides alone it was hardly better than predicting no change. Barriers for electrons failed the same check (1.6 eV off, no better than no change), and oxynitrides, the interface's own dipole and the other properties are unchecked.", "properties": {"barrier for holes": {"bar": "missed, with an error in a change of 0.63 eV, where 0.5 was allowed and predicting no change gives 1.03", "least_change_taken_as_resolved": "0.65 eV"}}, "failed": {"barrier for electrons": "an error in a change of 1.63 eV, against a bar of 0.50 and 1.60 for predicting no change"}}, "known_limit": "Against 12 measured cases on GaN and SiC, ten of this method's conduction edges were within about 0.8 eV, as often high as low. MgO's was about 3 eV too low, and that of an oxide of Al and Ti 1.5 eV too high. So a change in the barrier for electrons between insulators was no better than predicting none.", "caveats": ["By our own rule, a cell is partly crystallised if its cations' strongest Bragg peak is over half a perfect crystal's. Glassy ones have 0.15 to 0.4 of it, and some lie between.", "The hybrid's gaps of these glasses can miss those of real films by about 2 eV either way. Silica's is 9.9 eV against a measured 8.9 (Afanas'ev and Stesmans, 2000), and MgO's barriers on GaN are 2.3 eV for holes and 0.1 for electrons, against a measured 1.2 and 2.8 (Supardan and colleagues, 2019)."], "quench_ps": 13.8, "partly_crystallised": false, "strongest_bragg_peak_of_the_cations": 0.235, "barriers_ev": {"electrons": -0.248, "holes": 2.738}, "r2scan_gap_at_one_k_point_ev": 0.944, "largest_force_left_ev_angstrom": 1.512, "structure_from_learned_potential": {"lattice_angstrom": [[9.228, 5.328, 0.0], [-9.228, 5.328, 0.0], [0.0, 0.0, 51.094]], "sites_fractional": [["Si", 0.0017, 0.503, 0.5357], ["Si", 0.1671, 0.8346, 0.536], ["Si", 0.0023, 0.9995, 0.537], ["Si", 0.1701, 0.3338, 0.5367], ["Si", 0.3284, 0.6654, 0.537], ["Si", 0.3346, 0.166, 0.5358], ["Si", 0.4969, 0.499, 0.5366], ["Si", 0.6629, 0.8317, 0.5372], ["Si", 0.5016, 0.9993, 0.5367], ["Si", 0.6745, 0.3354, 0.5381], ["Si", 0.8314, 0.6684, 0.5372], ["Si", 0.8357, 0.1691, 0.5365], ["C", 0.1661, 0.669, 0.5234], ["C", 0.3351, 0.0002, 0.5237], ["C", 0.1672, 0.1665, 0.5238], ["C", 0.3327, 0.5003, 0.5238], ["C", 0.4981, 0.8313, 0.5242], ["C", 0.5038, 0.3339, 0.5253], ["C", 0.6642, 0.6661, 0.5244], ["C", 0.8339, 0.9995, 0.5253], ["C", 0.6684, 0.1676, 0.5241], ["C", 0.8341, 0.503, 0.5242], ["C", 0.999, 0.833, 0.5239], ["C", 0.0031, 0.3345, 0.5241], ["Si", 0.1666, 0.6672, 0.487], ["Si", 0.3338, 0.9999, 0.4871], ["Si", 0.1664, 0.1665, 0.4871], ["Si", 0.3331, 0.5002, 0.4872], ["Si", 0.4995, 0.8327, 0.4874], ["Si", 0.5011, 0.3334, 0.4877], ["Si", 0.666, 0.6665, 0.4875], ["Si", 0.8335, 0.9999, 0.4877], ["Si", 0.6668, 0.167, 0.4874], ["Si", 0.8332, 0.5006, 0.4874], ["Si", 0.9996, 0.833, 0.4872], ["Si", 0.0007, 0.3334, 0.4873], ["C", 0.1667, 0.5, 0.4749], ["C", 0.3333, 0.8333, 0.4749], ["C", 0.1667, 1.0, 0.4749], ["C", 0.3333, 0.3333, 0.4749], ["C", 0.5, 0.6667, 0.4749], ["C", 0.5, 0.1667, 0.4749], ["C", 0.6667, 0.5, 0.4749], ["C", 0.8333, 0.8333, 0.4749], ["C", 0.6667, 1.0, 0.4749], ["C", 0.8333, 0.3333, 0.4749], ["C", 0.0, 0.6667, 0.4749], ["C", 0.0, 0.1667, 0.4749], ["Si", 0.1667, 0.5, 0.4378], ["Si", 0.3333, 0.8333, 0.4378], ["Si", 0.1667, 1.0, 0.4378], ["Si", 0.3333, 0.3333, 0.4378], ["Si", 0.5, 0.6667, 0.4378], ["Si", 0.5, 0.1667, 0.4378], ["Si", 0.6667, 0.5, 0.4378], ["Si", 0.8333, 0.8333, 0.4378], ["Si", 0.6667, 1.0, 0.4378], ["Si", 0.8333, 0.3333, 0.4378], ["Si", 0.0, 0.6667, 0.4378], ["Si", 0.0, 0.1667, 0.4378], ["C", 0.1667, 0.6667, 0.4255], ["C", 0.3333, 0.0, 0.4255], ["C", 0.1667, 0.1667, 0.4255], ["C", 0.3333, 0.5, 0.4255], ["C", 0.5, 0.8333, 0.4255], ["C", 0.5, 0.3333, 0.4255], ["C", 0.6667, 0.6667, 0.4255], ["C", 0.8333, 0.0, 0.4255], ["C", 0.6667, 0.1667, 0.4255], ["C", 0.8333, 0.5, 0.4255], ["C", 0.0, 0.8333, 0.4255], ["C", 0.0, 0.3333, 0.4255], ["Si", 0.1667, 0.6667, 0.3885], ["Si", 0.3333, 0.0, 0.3885], ["Si", 0.1667, 0.1667, 0.3885], ["Si", 0.3333, 0.5, 0.3885], ["Si", 0.5, 0.8333, 0.3885], ["Si", 0.5, 0.3333, 0.3885], ["Si", 0.6667, 0.6667, 0.3885], ["Si", 0.8333, 0.0, 0.3885], ["Si", 0.6667, 0.1667, 0.3885], ["Si", 0.8333, 0.5, 0.3885], ["Si", 0.0, 0.8333, 0.3885], ["Si", 0.0, 0.3333, 0.3885], ["C", 1.0, 0.5, 0.3763], ["C", 0.1667, 0.8333, 0.3763], ["C", 0.0, 0.0, 0.3763], ["C", 0.1667, 0.3333, 0.3763], ["C", 0.3333, 0.6667, 0.3763], ["C", 0.3333, 0.1667, 0.3763], ["C", 0.5, 0.5, 0.3763], ["C", 0.6667, 0.8333, 0.3763], ["C", 0.5, 1.0, 0.3763], ["C", 0.6667, 0.3333, 0.3763], ["C", 0.8333, 0.6667, 0.3763], ["C", 0.8333, 0.1667, 0.3763], ["Si", 1.0, 0.5, 0.3392], ["Si", 0.1667, 0.8333, 0.3392], ["Si", 0.0, 0.0, 0.3392], ["Si", 0.1667, 0.3333, 0.3392], ["Si", 0.3333, 0.6667, 0.3392], ["Si", 0.3333, 0.1667, 0.3392], ["Si", 0.5, 0.5, 0.3392], ["Si", 0.6667, 0.8333, 0.3392], ["Si", 0.5, 1.0, 0.3392], ["Si", 0.6667, 0.3333, 0.3392], ["Si", 0.8333, 0.6667, 0.3392], ["Si", 0.8333, 0.1667, 0.3392], ["C", 0.1667, 0.6667, 0.3269], ["C", 0.3333, 0.0, 0.3269], ["C", 0.1667, 0.1667, 0.3269], ["C", 0.3333, 0.5, 0.3269], ["C", 0.5, 0.8333, 0.3269], ["C", 0.5, 0.3333, 0.3269], ["C", 0.6667, 0.6667, 0.3269], ["C", 0.8333, 0.0, 0.3269], ["C", 0.6667, 0.1667, 0.3269], ["C", 0.8333, 0.5, 0.3269], ["C", 0.0, 0.8333, 0.3269], ["C", 0.0, 0.3333, 0.3269], ["H", 0.1667, 0.6667, 0.306], ["H", 0.3333, 0.0, 0.306], ["H", 0.1667, 0.1667, 0.306], ["H", 0.3333, 0.5, 0.306], ["H", 0.5, 0.8333, 0.306], ["H", 0.5, 0.3333, 0.306], ["H", 0.6667, 0.6667, 0.306], ["H", 0.8333, 0.0, 0.306], ["H", 0.6667, 0.1667, 0.306], ["H", 0.8333, 0.5, 0.306], ["H", 0.0, 0.8333, 0.306], ["H", 0.0, 0.3333, 0.306], ["Si", 0.9982, 0.5036, 0.9995], ["Si", 0.1613, 0.8306, 0.0009], ["Si", 0.005, 0.0029, 0.0007], ["Si", 0.1607, 0.3339, 0.9983], ["Si", 0.3331, 0.6788, 0.9996], ["Si", 0.3321, 0.1661, 0.9996], ["Si", 0.5021, 0.5099, 0.9953], ["Si", 0.6725, 0.8384, 0.0007], ["Si", 0.5016, 0.0042, 0.0017], ["Si", 0.6653, 0.3337, 0.9995], ["Si", 0.8333, 0.6729, 0.0001], ["Si", 0.8315, 0.1692, 0.0007], ["C", 0.1634, 0.6666, 0.0131], ["C", 0.3312, 0.9993, 0.0126], ["C", 0.1688, 0.172, 0.012], ["C", 0.3315, 0.5044, 0.0092], ["C", 0.5045, 0.8377, 0.0126], ["C", 0.4986, 0.3379, 0.0102], ["C", 0.6655, 0.6687, 0.0121], ["C", 0.8376, 0.0051, 0.0127], ["C", 0.6668, 0.1699, 0.0134], ["C", 0.8312, 0.5029, 0.0116], ["C", 0.999, 0.8353, 0.0136], ["C", 0.9983, 0.3366, 0.0121], ["Si", 0.1658, 0.6662, 0.0494], ["Si", 0.3327, 0.9998, 0.0494], ["Si", 0.1672, 0.1679, 0.049], ["Si", 0.3333, 0.5006, 0.0478], ["Si", 0.5008, 0.8337, 0.0494], ["Si", 0.4997, 0.335, 0.0481], ["Si", 0.6659, 0.6663, 0.0489], ["Si", 0.8341, 0.0007, 0.0494], ["Si", 0.6668, 0.1674, 0.0497], ["Si", 0.8329, 0.5006, 0.0488], ["Si", 0.9996, 0.8335, 0.0497], ["Si", 0.0001, 0.3342, 0.049], ["C", 0.1667, 0.5, 0.0615], ["C", 0.3333, 0.8333, 0.0615], ["C", 0.1667, 1.0, 0.0615], ["C", 0.3333, 0.3333, 0.0615], ["C", 0.5, 0.6667, 0.0615], ["C", 0.5, 0.1667, 0.0615], ["C", 0.6667, 0.5, 0.0615], ["C", 0.8333, 0.8333, 0.0615], ["C", 0.6667, 1.0, 0.0615], ["C", 0.8333, 0.3333, 0.0615], ["C", 0.0, 0.6667, 0.0615], ["C", 0.0, 0.1667, 0.0615], ["Si", 0.1667, 0.5, 0.0986], ["Si", 0.3333, 0.8333, 0.0986], ["Si", 0.1667, 1.0, 0.0986], ["Si", 0.3333, 0.3333, 0.0986], ["Si", 0.5, 0.6667, 0.0986], ["Si", 0.5, 0.1667, 0.0986], ["Si", 0.6667, 0.5, 0.0986], ["Si", 0.8333, 0.8333, 0.0986], ["Si", 0.6667, 1.0, 0.0986], ["Si", 0.8333, 0.3333, 0.0986], ["Si", 0.0, 0.6667, 0.0986], ["Si", 0.0, 0.1667, 0.0986], ["C", 0.1667, 0.6667, 0.1109], ["C", 0.3333, 0.0, 0.1109], ["C", 0.1667, 0.1667, 0.1109], ["C", 0.3333, 0.5, 0.1109], ["C", 0.5, 0.8333, 0.1109], ["C", 0.5, 0.3333, 0.1109], ["C", 0.6667, 0.6667, 0.1109], ["C", 0.8333, 0.0, 0.1109], ["C", 0.6667, 0.1667, 0.1109], ["C", 0.8333, 0.5, 0.1109], ["C", 0.0, 0.8333, 0.1109], ["C", 0.0, 0.3333, 0.1109], ["Si", 0.1667, 0.6667, 0.1478], ["Si", 0.3333, 0.0, 0.1478], ["Si", 0.1667, 0.1667, 0.1478], ["Si", 0.3333, 0.5, 0.1478], ["Si", 0.5, 0.8333, 0.1478], ["Si", 0.5, 0.3333, 0.1478], ["Si", 0.6667, 0.6667, 0.1478], ["Si", 0.8333, 0.0, 0.1478], ["Si", 0.6667, 0.1667, 0.1478], ["Si", 0.8333, 0.5, 0.1478], ["Si", 0.0, 0.8333, 0.1478], ["Si", 0.0, 0.3333, 0.1478], ["C", 1.0, 0.5, 0.1601], ["C", 0.1667, 0.8333, 0.1601], ["C", 0.0, 0.0, 0.1601], ["C", 0.1667, 0.3333, 0.1601], ["C", 0.3333, 0.6667, 0.1601], ["C", 0.3333, 0.1667, 0.1601], ["C", 0.5, 0.5, 0.1601], ["C", 0.6667, 0.8333, 0.1601], ["C", 0.5, 1.0, 0.1601], ["C", 0.6667, 0.3333, 0.1601], ["C", 0.8333, 0.6667, 0.1601], ["C", 0.8333, 0.1667, 0.1601], ["Si", 1.0, 0.5, 0.1971], ["Si", 0.1667, 0.8333, 0.1971], ["Si", 0.0, 0.0, 0.1971], ["Si", 0.1667, 0.3333, 0.1971], ["Si", 0.3333, 0.6667, 0.1971], ["Si", 0.3333, 0.1667, 0.1971], ["Si", 0.5, 0.5, 0.1971], ["Si", 0.6667, 0.8333, 0.1971], ["Si", 0.5, 1.0, 0.1971], ["Si", 0.6667, 0.3333, 0.1971], ["Si", 0.8333, 0.6667, 0.1971], ["Si", 0.8333, 0.1667, 0.1971], ["C", 0.1667, 0.6667, 0.2095], ["C", 0.3333, 0.0, 0.2095], ["C", 0.1667, 0.1667, 0.2095], ["C", 0.3333, 0.5, 0.2095], ["C", 0.5, 0.8333, 0.2095], ["C", 0.5, 0.3333, 0.2095], ["C", 0.6667, 0.6667, 0.2095], ["C", 0.8333, 0.0, 0.2095], ["C", 0.6667, 0.1667, 0.2095], ["C", 0.8333, 0.5, 0.2095], ["C", 0.0, 0.8333, 0.2095], ["C", 0.0, 0.3333, 0.2095], ["H", 0.1667, 0.6667, 0.2304], ["H", 0.3333, 0.0, 0.2304], ["H", 0.1667, 0.1667, 0.2304], ["H", 0.3333, 0.5, 0.2304], ["H", 0.5, 0.8333, 0.2304], ["H", 0.5, 0.3333, 0.2304], ["H", 0.6667, 0.6667, 0.2304], ["H", 0.8333, 0.0, 0.2304], ["H", 0.6667, 0.1667, 0.2304], ["H", 0.8333, 0.5, 0.2304], ["H", 0.0, 0.8333, 0.2304], ["H", 0.0, 0.3333, 0.2304], ["O", 0.4644, 0.6676, 0.6622], ["O", 0.2067, 0.0256, 0.6153], ["Nb", 0.1119, 0.6621, 0.8697], ["O", 0.6646, 0.3138, 0.968], ["O", 0.3671, 0.6321, 0.7855], ["Nb", 0.4236, 0.2853, 0.8981], ["O", 0.5167, 0.5369, 0.964], ["Nb", 0.4049, 0.4804, 0.7917], ["O", 0.7722, 0.9417, 0.6107], ["O", 0.5923, 0.4718, 0.8941], ["O", 0.7477, 0.6732, 0.8523], ["O", 0.5962, 0.4955, 0.6626], ["O", 0.4516, 0.8693, 0.8309], ["O", 0.7009, 0.3425, 0.5696], ["Ge", 0.828, 0.313, 0.5888], ["O", 0.1525, 0.9626, 0.7765], ["O", 0.6582, 0.8312, 0.5692], ["O", 0.9002, 0.7666, 0.8056], ["O", 0.3804, 0.3231, 0.6158], ["O", 0.0887, 0.3176, 0.9095], ["Nb", 0.4747, 0.8318, 0.7976], ["O", 0.4519, 0.7161, 0.9321], ["Nb", 0.8399, 0.8507, 0.9448], ["O", 0.3172, 0.915, 0.9308], ["O", 0.8257, 0.1703, 0.9687], ["O", 0.4611, 0.9412, 0.6821], ["Ge", 0.1332, 0.3439, 0.8765], ["O", 0.3911, 0.192, 0.8636], ["Nb", 0.2403, 0.1963, 0.8443], ["Nb", 0.107, 0.8507, 0.8073], ["O", 0.8655, 0.4884, 0.8688], ["Nb", 0.0003, 0.6416, 0.9396], ["O", 0.839, 0.2799, 0.9251], ["O", 0.1628, 0.0053, 0.831], ["O", 0.8176, 0.6788, 0.5689], ["Nb", 0.572, 0.8519, 0.6792], ["O", 0.671, 0.8519, 0.8022], ["O", 0.999, 0.4989, 0.5672], ["O", 0.6476, 0.8893, 0.8681], ["O", 0.2996, 0.32, 0.8159], ["O", 0.1405, 0.8196, 0.9693], ["Nb", 0.507, 0.5862, 0.9225], ["Nb", 0.705, 0.7107, 0.8178], ["O", 0.1755, 0.7039, 0.6164], ["O", 0.1224, 0.4859, 0.8636], ["O", 0.5957, 0.8132, 0.7108], ["Nb", 0.6541, 0.1839, 0.94], ["O", 0.3267, 0.9459, 0.7288], ["Nb", 0.2442, 0.1618, 0.6448], ["Ge", 0.3363, 0.4027, 0.5903], ["O", 0.5131, 0.0153, 0.9697], ["O", 0.599, 0.2139, 0.7075], ["Nb", 0.2055, 0.9948, 0.9418], ["O", 0.0163, 0.9942, 0.5692], ["Nb", 0.9776, 0.2305, 0.9393], ["O", 0.1688, 0.8475, 0.5679], ["O", 0.8321, 0.5544, 0.9212], ["O", 0.6084, 0.5516, 0.7946], ["O", 0.5148, 0.9775, 0.7742], ["Nb", 0.4771, 0.7512, 0.8612], ["Nb", 0.9201, 0.9845, 0.6422], ["Nb", 0.8051, 0.5999, 0.8824], ["O", 0.498, 0.6379, 0.8323], ["Nb", 0.1562, 0.5636, 0.598], ["O", 0.7199, 0.7281, 0.9186], ["O", 0.3083, 0.7728, 0.8748], ["O", 0.596, 0.997, 0.9278], ["O", 0.302, 0.6543, 0.568], ["O", 0.7013, 0.8514, 0.9687], ["O", 0.2959, 0.5092, 0.6116], ["O", 0.3703, 0.3859, 0.923], ["O", 0.291, 0.3401, 0.661], ["O", 0.0459, 0.1572, 0.6285], ["Ge", 0.4819, 0.3339, 0.736], ["O", 0.8422, 0.6942, 0.9682], ["O", 0.4542, 0.6166, 0.8887], ["O", 0.3174, 0.139, 0.9678], ["O", 0.3024, 0.3513, 0.8735], ["O", 0.4965, 0.8858, 0.6219], ["O", 0.2641, 0.8264, 0.792], ["O", 0.698, 0.1759, 0.61], ["O", 0.9961, 0.5123, 0.9674], ["O", 0.3222, 0.1575, 0.5677], ["O", 0.1818, 0.3334, 0.5689], ["O", 0.5381, 0.2208, 0.9172], ["O", 0.1019, 0.7138, 0.8351], ["O", 0.064, 0.1893, 0.8554], ["Nb", 0.4251, 0.0925, 0.6977], ["Nb", 0.3426, 0.9951, 0.763], ["O", 0.0124, 0.8413, 0.9302], ["O", 0.3799, 0.1359, 0.6622], ["O", 0.901, 0.8142, 0.6225], ["O", 0.3622, 0.3949, 0.7611], ["O", 0.8387, 0.177, 0.5684], ["Nb", 0.7554, 0.7588, 0.5974], ["Ge", 0.4362, 0.8603, 0.9452], ["Ge", 0.1766, 0.0007, 0.583], ["O", 0.3285, 0.7269, 0.9699], ["O", 0.0782, 0.0099, 0.6635], ["O", 0.4409, 0.1915, 0.7646], ["O", 0.0166, 0.9988, 0.9688], ["O", 0.7705, 0.9638, 0.6647], ["O", 0.1251, 0.3113, 0.9664], ["Nb", 0.6196, 0.9847, 0.5981], ["O", 0.5075, 0.9938, 0.568], ["O", 0.6009, 0.6232, 0.6147], ["O", 0.9025, 0.0405, 0.9287], ["Nb", 0.4619, 0.5055, 0.6463], ["O", 0.4846, 0.4933, 0.5685], ["O", 0.241, 0.1137, 0.9134], ["O", 0.1065, 0.6275, 0.9141], ["O", 0.0025, 0.7538, 0.882], ["O", 0.9678, 0.4069, 0.6109], ["O", 0.342, 0.1958, 0.7156]]}, "structure_after_r2scan": {"lattice_angstrom": [[9.228, 5.328, 0.0], [-9.228, 5.328, 0.0], [0.0, 0.0, 51.094]], "sites_fractional": [["Si", 0.0002, 0.5017, 0.5352], ["Si", 0.1663, 0.8343, 0.5357], ["Si", 0.0011, 0.9991, 0.5367], ["Si", 0.1683, 0.3329, 0.5361], ["Si", 0.3269, 0.6647, 0.5367], ["Si", 0.334, 0.1661, 0.5355], ["Si", 0.4964, 0.4989, 0.5361], ["Si", 0.6621, 0.8313, 0.5367], ["Si", 0.5007, 0.9987, 0.537], ["Si", 0.6725, 0.335, 0.5377], ["Si", 0.8309, 0.6676, 0.5365], ["Si", 0.8343, 0.1684, 0.5364], ["C", 0.1649, 0.6684, 0.5235], ["C", 0.335, 0.0001, 0.5239], ["C", 0.1662, 0.166, 0.5238], ["C", 0.332, 0.5001, 0.5238], ["C", 0.4972, 0.8311, 0.5245], ["C", 0.5028, 0.3338, 0.5252], ["C", 0.6639, 0.666, 0.5243], ["C", 0.833, 0.9992, 0.5254], ["C", 0.667, 0.1668, 0.5243], ["C", 0.8331, 0.5023, 0.5241], ["C", 0.9984, 0.8327, 0.524], ["C", 0.0015, 0.3336, 0.5241], ["Si", 0.1662, 0.6671, 0.4869], ["Si", 0.334, 0.9999, 0.4871], ["Si", 0.1661, 0.1663, 0.487], ["Si", 0.333, 0.5001, 0.4871], ["Si", 0.4993, 0.8326, 0.4874], ["Si", 0.5009, 0.3332, 0.4875], ["Si", 0.6658, 0.6664, 0.4873], ["Si", 0.8333, 0.9998, 0.4876], ["Si", 0.6663, 0.1666, 0.4874], ["Si", 0.833, 0.5005, 0.4872], ["Si", 0.9995, 0.8329, 0.4871], ["Si", 0.0003, 0.3331, 0.4871], ["C", 0.1667, 0.5, 0.4749], ["C", 0.3333, 0.8333, 0.4749], ["C", 0.1667, 1.0, 0.4749], ["C", 0.3333, 0.3333, 0.4749], ["C", 0.5, 0.6667, 0.4749], ["C", 0.5, 0.1667, 0.4749], ["C", 0.6667, 0.5, 0.4749], ["C", 0.8333, 0.8333, 0.4749], ["C", 0.6667, 1.0, 0.4749], ["C", 0.8333, 0.3333, 0.4749], ["C", 0.0, 0.6667, 0.4749], ["C", 0.0, 0.1667, 0.4749], ["Si", 0.1667, 0.5, 0.4378], ["Si", 0.3333, 0.8333, 0.4378], ["Si", 0.1667, 1.0, 0.4378], ["Si", 0.3333, 0.3333, 0.4378], ["Si", 0.5, 0.6667, 0.4378], ["Si", 0.5, 0.1667, 0.4378], ["Si", 0.6667, 0.5, 0.4378], ["Si", 0.8333, 0.8333, 0.4378], ["Si", 0.6667, 1.0, 0.4378], ["Si", 0.8333, 0.3333, 0.4378], ["Si", 0.0, 0.6667, 0.4378], ["Si", 0.0, 0.1667, 0.4378], ["C", 0.1667, 0.6667, 0.4255], ["C", 0.3333, 0.0, 0.4255], ["C", 0.1667, 0.1667, 0.4255], ["C", 0.3333, 0.5, 0.4255], ["C", 0.5, 0.8333, 0.4255], ["C", 0.5, 0.3333, 0.4255], ["C", 0.6667, 0.6667, 0.4255], ["C", 0.8333, 0.0, 0.4255], ["C", 0.6667, 0.1667, 0.4255], ["C", 0.8333, 0.5, 0.4255], ["C", 0.0, 0.8333, 0.4255], ["C", 0.0, 0.3333, 0.4255], ["Si", 0.1667, 0.6667, 0.3885], ["Si", 0.3333, 0.0, 0.3885], ["Si", 0.1667, 0.1667, 0.3885], ["Si", 0.3333, 0.5, 0.3885], ["Si", 0.5, 0.8333, 0.3885], ["Si", 0.5, 0.3333, 0.3885], ["Si", 0.6667, 0.6667, 0.3885], ["Si", 0.8333, 0.0, 0.3885], ["Si", 0.6667, 0.1667, 0.3885], ["Si", 0.8333, 0.5, 0.3885], ["Si", 0.0, 0.8333, 0.3885], ["Si", 0.0, 0.3333, 0.3885], ["C", 1.0, 0.5, 0.3763], ["C", 0.1667, 0.8333, 0.3763], ["C", 0.0, 0.0, 0.3763], ["C", 0.1667, 0.3333, 0.3763], ["C", 0.3333, 0.6667, 0.3763], ["C", 0.3333, 0.1667, 0.3763], ["C", 0.5, 0.5, 0.3763], ["C", 0.6667, 0.8333, 0.3763], ["C", 0.5, 1.0, 0.3763], ["C", 0.6667, 0.3333, 0.3763], ["C", 0.8333, 0.6667, 0.3763], ["C", 0.8333, 0.1667, 0.3763], ["Si", 1.0, 0.5, 0.3392], ["Si", 0.1667, 0.8333, 0.3392], ["Si", 0.0, 0.0, 0.3392], ["Si", 0.1667, 0.3333, 0.3392], ["Si", 0.3333, 0.6667, 0.3392], ["Si", 0.3333, 0.1667, 0.3392], ["Si", 0.5, 0.5, 0.3392], ["Si", 0.6667, 0.8333, 0.3392], ["Si", 0.5, 1.0, 0.3392], ["Si", 0.6667, 0.3333, 0.3392], ["Si", 0.8333, 0.6667, 0.3392], ["Si", 0.8333, 0.1667, 0.3392], ["C", 0.1667, 0.6667, 0.3269], ["C", 0.3333, 0.0, 0.3269], ["C", 0.1667, 0.1667, 0.3269], ["C", 0.3333, 0.5, 0.3269], ["C", 0.5, 0.8333, 0.3269], ["C", 0.5, 0.3333, 0.3269], ["C", 0.6667, 0.6667, 0.3269], ["C", 0.8333, 0.0, 0.3269], ["C", 0.6667, 0.1667, 0.3269], ["C", 0.8333, 0.5, 0.3269], ["C", 0.0, 0.8333, 0.3269], ["C", 0.0, 0.3333, 0.3269], ["H", 0.1667, 0.6667, 0.306], ["H", 0.3333, 0.0, 0.306], ["H", 0.1667, 0.1667, 0.306], ["H", 0.3333, 0.5, 0.306], ["H", 0.5, 0.8333, 0.306], ["H", 0.5, 0.3333, 0.306], ["H", 0.6667, 0.6667, 0.306], ["H", 0.8333, 0.0, 0.306], ["H", 0.6667, 0.1667, 0.306], ["H", 0.8333, 0.5, 0.306], ["H", 0.0, 0.8333, 0.306], ["H", 0.0, 0.3333, 0.306], ["Si", 0.9996, 0.502, 0.9999], ["Si", 0.1624, 0.8289, 0.0009], ["Si", 0.005, 0.0004, 0.0009], ["Si", 0.1612, 0.3314, 0.9984], ["Si", 0.3347, 0.6761, 0.0], ["Si", 0.3318, 0.1634, 0.9994], ["Si", 0.5005, 0.5068, 0.9967], ["Si", 0.6729, 0.8359, 0.0008], ["Si", 0.502, 0.0019, 0.0017], ["Si", 0.6661, 0.3304, 0.9993], ["Si", 0.8341, 0.6692, 0.0004], ["Si", 0.8324, 0.1661, 0.0007], ["C", 0.1651, 0.6655, 0.013], ["C", 0.332, 0.9979, 0.0124], ["C", 0.1691, 0.1697, 0.0119], ["C", 0.3311, 0.502, 0.0096], ["C", 0.5053, 0.836, 0.0126], ["C", 0.4992, 0.3356, 0.0097], ["C", 0.666, 0.6662, 0.012], ["C", 0.8377, 0.0026, 0.0126], ["C", 0.6675, 0.1676, 0.0131], ["C", 0.8317, 0.5, 0.0115], ["C", 0.9997, 0.8331, 0.0134], ["C", 0.9987, 0.3345, 0.0118], ["Si", 0.166, 0.6661, 0.0495], ["Si", 0.3327, 0.9994, 0.0494], ["Si", 0.1673, 0.1674, 0.0491], ["Si", 0.3327, 0.4999, 0.0482], ["Si", 0.5012, 0.8336, 0.0495], ["Si", 0.4998, 0.3342, 0.0482], ["Si", 0.6661, 0.666, 0.0491], ["Si", 0.8341, 0.0003, 0.0495], ["Si", 0.667, 0.1669, 0.0496], ["Si", 0.8329, 0.4999, 0.0489], ["Si", 0.9998, 0.8331, 0.0497], ["Si", 1.0, 0.3337, 0.0491], ["C", 0.1667, 0.5, 0.0615], ["C", 0.3333, 0.8333, 0.0615], ["C", 0.1667, 1.0, 0.0615], ["C", 0.3333, 0.3333, 0.0615], ["C", 0.5, 0.6667, 0.0615], ["C", 0.5, 0.1667, 0.0615], ["C", 0.6667, 0.5, 0.0615], ["C", 0.8333, 0.8333, 0.0615], ["C", 0.6667, 1.0, 0.0615], ["C", 0.8333, 0.3333, 0.0615], ["C", 0.0, 0.6667, 0.0615], ["C", 0.0, 0.1667, 0.0615], ["Si", 0.1667, 0.5, 0.0986], ["Si", 0.3333, 0.8333, 0.0986], ["Si", 0.1667, 1.0, 0.0986], ["Si", 0.3333, 0.3333, 0.0986], ["Si", 0.5, 0.6667, 0.0986], ["Si", 0.5, 0.1667, 0.0986], ["Si", 0.6667, 0.5, 0.0986], ["Si", 0.8333, 0.8333, 0.0986], ["Si", 0.6667, 1.0, 0.0986], ["Si", 0.8333, 0.3333, 0.0986], ["Si", 0.0, 0.6667, 0.0986], ["Si", 0.0, 0.1667, 0.0986], ["C", 0.1667, 0.6667, 0.1109], ["C", 0.3333, 0.0, 0.1109], ["C", 0.1667, 0.1667, 0.1109], ["C", 0.3333, 0.5, 0.1109], ["C", 0.5, 0.8333, 0.1109], ["C", 0.5, 0.3333, 0.1109], ["C", 0.6667, 0.6667, 0.1109], ["C", 0.8333, 0.0, 0.1109], ["C", 0.6667, 0.1667, 0.1109], ["C", 0.8333, 0.5, 0.1109], ["C", 0.0, 0.8333, 0.1109], ["C", 0.0, 0.3333, 0.1109], ["Si", 0.1667, 0.6667, 0.1478], ["Si", 0.3333, 0.0, 0.1478], ["Si", 0.1667, 0.1667, 0.1478], ["Si", 0.3333, 0.5, 0.1478], ["Si", 0.5, 0.8333, 0.1478], ["Si", 0.5, 0.3333, 0.1478], ["Si", 0.6667, 0.6667, 0.1478], ["Si", 0.8333, 0.0, 0.1478], ["Si", 0.6667, 0.1667, 0.1478], ["Si", 0.8333, 0.5, 0.1478], ["Si", 0.0, 0.8333, 0.1478], ["Si", 0.0, 0.3333, 0.1478], ["C", 1.0, 0.5, 0.1601], ["C", 0.1667, 0.8333, 0.1601], ["C", 0.0, 0.0, 0.1601], ["C", 0.1667, 0.3333, 0.1601], ["C", 0.3333, 0.6667, 0.1601], ["C", 0.3333, 0.1667, 0.1601], ["C", 0.5, 0.5, 0.1601], ["C", 0.6667, 0.8333, 0.1601], ["C", 0.5, 1.0, 0.1601], ["C", 0.6667, 0.3333, 0.1601], ["C", 0.8333, 0.6667, 0.1601], ["C", 0.8333, 0.1667, 0.1601], ["Si", 1.0, 0.5, 0.1971], ["Si", 0.1667, 0.8333, 0.1971], ["Si", 0.0, 0.0, 0.1971], ["Si", 0.1667, 0.3333, 0.1971], ["Si", 0.3333, 0.6667, 0.1971], ["Si", 0.3333, 0.1667, 0.1971], ["Si", 0.5, 0.5, 0.1971], ["Si", 0.6667, 0.8333, 0.1971], ["Si", 0.5, 1.0, 0.1971], ["Si", 0.6667, 0.3333, 0.1971], ["Si", 0.8333, 0.6667, 0.1971], ["Si", 0.8333, 0.1667, 0.1971], ["C", 0.1667, 0.6667, 0.2095], ["C", 0.3333, 0.0, 0.2095], ["C", 0.1667, 0.1667, 0.2095], ["C", 0.3333, 0.5, 0.2095], ["C", 0.5, 0.8333, 0.2095], ["C", 0.5, 0.3333, 0.2095], ["C", 0.6667, 0.6667, 0.2095], ["C", 0.8333, 0.0, 0.2095], ["C", 0.6667, 0.1667, 0.2095], ["C", 0.8333, 0.5, 0.2095], ["C", 0.0, 0.8333, 0.2095], ["C", 0.0, 0.3333, 0.2095], ["H", 0.1667, 0.6667, 0.2304], ["H", 0.3333, 0.0, 0.2304], ["H", 0.1667, 0.1667, 0.2304], ["H", 0.3333, 0.5, 0.2304], ["H", 0.5, 0.8333, 0.2304], ["H", 0.5, 0.3333, 0.2304], ["H", 0.6667, 0.6667, 0.2304], ["H", 0.8333, 0.0, 0.2304], ["H", 0.6667, 0.1667, 0.2304], ["H", 0.8333, 0.5, 0.2304], ["H", 0.0, 0.8333, 0.2304], ["H", 0.0, 0.3333, 0.2304], ["O", 0.4576, 0.6706, 0.6606], ["O", 0.2017, 0.0286, 0.6149], ["Nb", 0.1395, 0.6446, 0.8707], ["O", 0.6686, 0.3076, 0.9676], ["O", 0.38, 0.5841, 0.7836], ["Nb", 0.446, 0.2723, 0.8961], ["O", 0.5077, 0.5355, 0.9648], ["Nb", 0.4398, 0.4531, 0.7933], ["O", 0.7763, 0.9459, 0.6097], ["O", 0.6184, 0.4296, 0.8853], ["O", 0.7771, 0.6527, 0.8507], ["O", 0.5829, 0.4858, 0.6614], ["O", 0.4487, 0.815, 0.8272], ["O", 0.6988, 0.3435, 0.5695], ["Ge", 0.8311, 0.3202, 0.5876], ["O", 0.1797, 0.9463, 0.7777], ["O", 0.6571, 0.83, 0.5692], ["O", 0.9192, 0.7326, 0.8028], ["O", 0.3721, 0.3244, 0.6151], ["O", 0.1024, 0.2947, 0.9089], ["Nb", 0.4888, 0.7869, 0.7948], ["O", 0.4257, 0.6995, 0.9279], ["Nb", 0.844, 0.8431, 0.9454], ["O", 0.3186, 0.9073, 0.9303], ["O", 0.8288, 0.1628, 0.9683], ["O", 0.4922, 0.9954, 0.6825], ["Ge", 0.1518, 0.3186, 0.8761], ["O", 0.3938, 0.1525, 0.8631], ["Nb", 0.2507, 0.1605, 0.8434], ["Nb", 0.1233, 0.8129, 0.8067], ["O", 0.9041, 0.4676, 0.8698], ["Nb", 0.0141, 0.6408, 0.9399], ["O", 0.8503, 0.272, 0.9248], ["O", 0.17, 0.9709, 0.8299], ["O", 0.8156, 0.6769, 0.5687], ["Nb", 0.5639, 0.8584, 0.6748], ["O", 0.6825, 0.8131, 0.8001], ["O", 0.9955, 0.4955, 0.567], ["O", 0.6626, 0.8434, 0.8609], ["O", 0.3218, 0.2844, 0.8134], ["O", 0.1449, 0.8155, 0.969], ["Nb", 0.5057, 0.5835, 0.9266], ["Nb", 0.7334, 0.6838, 0.8174], ["O", 0.1744, 0.7085, 0.6158], ["O", 0.1571, 0.4713, 0.864], ["O", 0.5765, 0.8188, 0.7067], ["Nb", 0.6651, 0.1737, 0.9412], ["O", 0.3289, 0.936, 0.7271], ["Nb", 0.22, 0.1707, 0.6419], ["Ge", 0.3345, 0.4083, 0.5888], ["O", 0.5129, 0.0105, 0.9694], ["O", 0.5695, 0.258, 0.7157], ["Nb", 0.2111, 0.9931, 0.9412], ["O", 0.0142, 0.9931, 0.5693], ["Nb", 0.9845, 0.2199, 0.9389], ["O", 0.1681, 0.8475, 0.5679], ["O", 0.8442, 0.5483, 0.9203], ["O", 0.6389, 0.5116, 0.797], ["O", 0.5185, 0.9325, 0.7716], ["Nb", 0.4873, 0.7049, 0.8591], ["Nb", 0.9107, 0.9737, 0.6408], ["Nb", 0.8308, 0.5721, 0.8819], ["O", 0.5067, 0.5876, 0.8286], ["Nb", 0.155, 0.5673, 0.5976], ["O", 0.711, 0.7087, 0.9212], ["O", 0.3371, 0.7519, 0.8744], ["O", 0.6033, 0.9833, 0.9291], ["O", 0.3001, 0.6537, 0.5679], ["O", 0.7016, 0.8436, 0.9686], ["O", 0.297, 0.5134, 0.611], ["O", 0.406, 0.3812, 0.921], ["O", 0.279, 0.3448, 0.6597], ["O", 0.0433, 0.1574, 0.6273], ["Ge", 0.4466, 0.26, 0.7392], ["O", 0.8438, 0.6868, 0.9682], ["O", 0.481, 0.5967, 0.8884], ["O", 0.3175, 0.1362, 0.9674], ["O", 0.321, 0.3282, 0.8714], ["O", 0.5152, 0.9028, 0.6259], ["O", 0.2635, 0.7774, 0.7878], ["O", 0.7019, 0.1822, 0.6099], ["O", 1.0, 0.5116, 0.9675], ["O", 0.3211, 0.1583, 0.5677], ["O", 0.1782, 0.3332, 0.5687], ["O", 0.5464, 0.2038, 0.918], ["O", 0.1289, 0.6938, 0.8353], ["O", 0.0796, 0.1642, 0.8547], ["Nb", 0.4105, 0.0988, 0.6951], ["Nb", 0.3496, 0.9547, 0.7618], ["O", 0.0153, 0.8345, 0.9296], ["O", 0.3612, 0.1419, 0.6645], ["O", 0.8947, 0.8095, 0.6224], ["O", 0.4352, 0.3932, 0.7583], ["O", 0.8362, 0.177, 0.5686], ["Nb", 0.7508, 0.7566, 0.5956], ["Ge", 0.4361, 0.8521, 0.9449], ["Ge", 0.1756, 0.0012, 0.5822], ["O", 0.3371, 0.7185, 0.9695], ["O", 0.069, 0.0107, 0.6628], ["O", 0.4588, 0.1586, 0.7659], ["O", 0.0156, 0.9938, 0.9687], ["O", 0.764, 0.9508, 0.6641], ["O", 0.129, 0.3086, 0.9662], ["Nb", 0.6219, 0.9923, 0.5987], ["O", 0.5069, 0.9931, 0.5689], ["O", 0.5987, 0.6247, 0.6142], ["O", 0.9017, 0.0282, 0.9281], ["Nb", 0.4562, 0.5069, 0.6446], ["O", 0.486, 0.4958, 0.5683], ["O", 0.2473, 0.1056, 0.9124], ["O", 0.1201, 0.6177, 0.9152], ["O", 0.0257, 0.7349, 0.8808], ["O", 0.968, 0.4108, 0.6109], ["O", 0.2977, 0.1645, 0.7193]]}, "definitions": "The barrier for holes is the channel's valence edge less the insulator's, and that for electrons is the insulator's conduction edge less the channel's. By our own rule, the glass's valence edge passes over one filled level for every 20 anions, which in oxides usually puts it 0.2 to 0.7 eV under the highest, and with nitrogen can put it further. Its conduction edge passes over up to as many empty levels that are spread over fewer than ten atoms.", "run_times": ["r²SCAN and HSE06 on the channel's crystal (8 atoms): 8 s on 16 vCPUs (Intel Xeon).", "melt, quench and vibrations of the glass with PET-MAD, 6 runs (102 atoms): 1,101 to 1,796 s each on 4 vCPUs (AMD EPYC, Intel Xeon).", "r²SCAN relaxation of the glass in the DFT code, 6 runs (102 atoms): 315 to 978 s each on 16 vCPUs (AMD EPYC, Intel Xeon).", "levels of the glass in the DFT code, once with HSE06 and twice with dielectric-dependent PBE0, 6 runs (102 atoms): 487 to 1,802 s each on 16 vCPUs (Intel Xeon).", "melt and quench of the insulator on the channel with PET-MAD, 10 runs (282 atoms): 559 to 1,626 s each on 16 vCPUs (AMD EPYC, Intel Xeon).", "r²SCAN relaxation of the stack in the DFT code, 10 runs (378 atoms): 325 to 1,506 s each on 16 vCPUs (Intel Xeon)."]}